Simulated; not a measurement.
{"property": "how strain changes a hop's barrier", "host": "quartz-type GeO2", "formula": "GeO2", "defect": "an interstitial Mg", "symbol": "Mg_i", "method": "Plane-wave PAW DFT, in a supercell of 126 sites with one k-point away from Γ, Gaussian smearing of 0.01 eV and no symmetry, at 0 K and without vibrations, dispersion or spin–orbit coupling. The starts are the lowest form and the highest saddle of the lowest path for long-range travel that a search with elastic bands had found in r²SCAN, without strain and with an older build. r²SCAN relaxed the atoms to 0.005 eV/Å without strain, and to 0.01 at each strain of the series. The saddle, to twice those forces, came from a minimum-mode search that tested its curvature and order once but not its ends, and was mostly followed by relaxations across that mode and our own Newton steps along it. HSE06 and PBEsol each moved the atoms again, without strain. Each method has its own lattice and elastic constants, and its cutoff's middle is 570 eV in r²SCAN, 510 eV in HSE06 and 510 eV in PBEsol. Each relaxed cell was searched for lower electronic states. A strained one starts from the unstrained structure and magnetic order, so another form may come lower under strain. Dipoles come from the stress less the perfect supercell's, averaged over the defect's own symmetry. Charged formation energies have Kumagai and Oba's correction, with r²SCAN's static permittivity and its slope in the strain. Their dipoles take the band edge's own slope, in place of the program's estimated offset. A barrier is a plain difference of energies.", "known_error": "This kind missed its check against measurements. The main methods missed five measured migration volumes, all small, by 93% of their mean size on average. Only one was in a host with a gap, germanium, where r²SCAN has the right sign but over twice the size. No saddle's anisotropy was checked. A migration volume can depend on the supercell's size, mostly in oxides and Ge. In r²SCAN a larger supercell changed 13 of 77 migration volumes by over 10% and 0.5 Å³, with a median of 19% among those. Ten of them were among the 32 in oxides, and two among the five in Ge.", "definitions": "Strain and stress are positive in tension. The conventional cell's a lies along x and its b in the plane of x and y, and tensors are listed as xx, yy, zz, yz, xz and xy. The elastic dipole is minus the formation energy's slope in the strain, with the atoms' chemical potentials fixed. The relaxation volume is that energy's slope in the pressure, where 1 Å³ is 6.24 meV/GPa. It's the crystal's change of volume at a fixed number of sites. An atom's listed neighbours are only its nearest, and may leave out bonds that are over about a tenth longer. A charged defect's values depend on where its electrons go, and have the Fermi level tied to the valence band's top unless they name the conduction band. Where a strain splits either edge, dipoles and slopes take its mean. The barrier is the saddle's energy over the lowest form's, which needn't lie beside it, and leaves out the defect's formation. The migration dipole is the saddle's less the mean over the lowest form's orientations, and a positive migration volume means that pressure raises the barrier. Under biaxial strain the crystal is a film on the named plane with a free face, and under uniaxial stress a bar along the named direction with free sides, both by linear elasticity. Slopes are for the printed orientation under each equivalent plane or direction. The series takes at each sign the one that lowers the energy most, as if the defect could turn, and does so for the form and the saddle separately, so it gives the easiest copy of this hop, which needn't be enough for long-range travel. The barrier's slopes hold only while a strain splits the lowest form's orientations by less than kT.", "notes": ["Another form lay within 0.15 eV of the lowest, and could fall below it under strain.", "This charge needn't be the stable one at a given Fermi level.", "Without strain, one such path runs only along one line, or any equivalent one, and the search found none as low that spreads further."], "host_crystal": {"space_group": "P3_121", "a_b_c_Å": {"r²SCAN": [4.987, 4.987, 5.675], "HSE06": [5.066, 5.066, 5.698], "PBEsol": [4.989, 4.989, 5.691]}, "volume_per_atom_Å3": {"r²SCAN": 13.58, "HSE06": 14.07, "PBEsol": 13.63}, "bulk_modulus_GPa": {"r²SCAN": 40, "HSE06": 37, "PBEsol": 36}, "elastic_constants_in_r²SCAN_GPa": {"C11": 62, "C12": 24, "C13": 25, "C33": 111, "C44": 34, "C66": 19}, "band_gap_eV": {"r²SCAN": 4.22, "HSE06": 5.51, "PBEsol": 3.38}, "gap_under_pressure_meV_per_GPa": {"r²SCAN": 41.7, "HSE06": 56.0, "PBEsol": 31.1}}, "lowest_form": {"charge": 2, "net_spin_μB": 0, "structure_in_r²SCAN": {"point_group_within_0.1_Å": "2", "in_words": "One Mg lies between the sites, with 4 O at 2.03 to 2.13 Å, 2 O at 2.29 Å and 2 Ge at 2.78 Å. The host's other largest moves are O by 0.39 Å, O by 0.39 Å, O by 0.35 Å and O by 0.35 Å.", "nearest_atoms_Å": ["Mg 0.00 0.00 0.00", "O 2.00 0.09 0.38", "O -1.07 -1.69 -0.37", "O -1.30 1.08 -1.30", "O -0.28 1.66 1.30", "O -0.91 -0.70 1.98", "O 1.07 0.45 -1.97", "Ge -2.23 -1.34 0.98", "Ge 2.29 1.27 -0.96"]}, "Bader_charges_and_volumes_in_r²SCAN": "Mg +1.77 e and 5.0 Å³; the perfect host's Ge +2.56 e and 7.6 Å³; the perfect host's O -1.28 e and 16.6 Å³", "elastic_dipole_eV": {"r²SCAN": [1.8, -0.7, 2.4, 0.0, 0.0, 2.2], "HSE06": [0.7, -1.8, 1.0, -0.1, -0.2, 2.1], "PBEsol": [2.1, -0.2, 2.6, 0.0, 0.0, 2.0]}, "relaxation_volume_Å3": {"r²SCAN": 3.4, "HSE06": -1.1, "PBEsol": 5.5}, "relaxation_volume_with_the_Fermi_level_at_the_conduction_band_Å3": {"r²SCAN": 16.8, "HSE06": 16.9, "PBEsol": 15.5}}, "saddle": {"charge": 2, "net_spin_μB": 0, "structure_in_r²SCAN": {"point_group_within_0.1_Å": "2", "in_words": "One Mg lies between the sites, with 2 O at 1.98 to 1.99 Å, 2 O at 2.14 to 2.19 Å and 2 Ge at 2.78 to 2.79 Å. The host's other largest moves are O by 0.52 Å, O by 0.51 Å, Ge by 0.38 Å and Ge by 0.37 Å.", "nearest_atoms_Å": ["Mg 0.00 0.00 0.00", "O 0.46 -1.87 0.46", "O 0.47 1.89 -0.41", "O -1.54 0.58 -1.37", "O -1.55 -0.57 1.43", "O 1.16 -1.03 -1.88", "O 1.17 1.04 1.94", "Ge -1.17 2.30 -1.01", "Ge -1.17 -2.28 1.09"]}, "Bader_charges_and_volumes_in_r²SCAN": "Mg +1.78 e and 5.3 Å³", "elastic_dipole_eV": {"r²SCAN": [-1.1, 4.9, 0.2, -2.5, 0.0, 0.0], "HSE06": [-1.2, 3.9, -1.2, -1.9, 0.0, 0.0], "PBEsol": [-0.8, 4.8, 0.3, -2.3, 0.0, 0.0]}, "relaxation_volume_Å3": {"r²SCAN": 6.4, "HSE06": 3.6, "PBEsol": 7.5}, "relaxation_volume_with_the_Fermi_level_at_the_conduction_band_Å3": {"r²SCAN": 19.8, "HSE06": 21.5, "PBEsol": 17.5}}, "hop": {"largest_moves_between_its_ends": "Mg by (0.0, 0.3, 1.9) Å", "barrier_eV": {"r²SCAN": 0.11, "HSE06": 0.08, "PBEsol": 0.13}, "migration_dipole_eV": {"r²SCAN": [-1.6, 4.3, -2.2, -2.5, 0.0, 0.0], "HSE06": [-0.7, 4.4, -2.2, -1.9, 0.0, 0.0], "PBEsol": [-1.8, 3.8, -2.3, -2.3, 0.0, 0.0]}, "migration_volume_Å3": {"r²SCAN": 3.0, "HSE06": 4.6, "PBEsol": 1.9}, "slopes_of_the_barrier": {"meV_per_%_of_biaxial_strain": {"(0 0 1)": {"r²SCAN": -37, "HSE06": -47, "PBEsol": -30}}, "meV_per_%_of_strain_under_uniaxial_stress": {"[1 0 0]": {"r²SCAN": 27, "HSE06": 16, "PBEsol": 28}, "[1 1 0], [0 1 0]": {"r²SCAN": -32, "HSE06": -34, "PBEsol": -29}}}, "classical_rates_with_an_assumed_prefactor_of_1e13_per_s": {"at_400_°C": "A method's barrier is under 3 kT, so such a rate doesn't apply."}}, "agreement_of_the_methods": "Each of the defect's volumes and slopes has 3 methods. Of the 8 that aren't close to zero, they differ on the sign of 1 (the volume of the lowest form), and their range is a median 39% of the largest size.", "series_in_r²SCAN": {"hydrostatic_pressure": {"volume_change_%": [-1.5, 0.0, 1.5], "pressure_GPa": [0.62, 0.0, -0.58], "lowest_form": {"mean_distance_from_Mg_to_its_4_nearest_O_Å": [2.069, 2.081, 2.093]}, "saddle": {"mean_distance_from_Mg_to_its_4_nearest_O_Å": [2.067, 2.074, 2.081]}, "barrier_eV": [0.125, 0.115, 0.103]}, "biaxial_strain_on_(0 0 1)": {"strain_%": [-2.0, -1.0, 0.0, 1.0, 2.0], "stress_GPa": [-1.6, -0.77, 0.0, 0.72, 1.4], "volume_change_per_unit_strain": 1.54, "lowest_form": {"mean_distance_from_Mg_to_its_4_nearest_O_Å": [2.049, 2.065, 2.081, 2.097, 2.113]}, "saddle": {"mean_distance_from_Mg_to_its_4_nearest_O_Å": [2.05, 2.062, 2.074, 2.086, 2.099]}, "barrier_eV": [0.176, 0.148, 0.115, 0.075, 0.03]}, "uniaxial_stress_along_[1 0 0]_unless_another_is_named": {"strain_%": [-1.0, 0.0, 1.0], "stress_GPa": [-0.51, 0.0, 0.51], "volume_change_per_unit_strain": 0.52, "lowest_form": {"direction": ["[0 1 0]", null, "[1 0 0]"], "mean_distance_from_Mg_to_its_4_nearest_O_Å": [2.079, 2.081, 2.087]}, "saddle": {"direction": ["[1 0 0]", null, "[1 1 0]"], "mean_distance_from_Mg_to_its_4_nearest_O_Å": [2.075, 2.074, 2.081]}, "barrier_eV": [0.119, 0.115, 0.1]}}, "run_times": ["r²SCAN relaxation and search for lower states of the perfect supercell, in the DFT code (126 atoms): 163 s on 8 vCPUs (AMD EPYC).", "r²SCAN relaxation and search for lower states, in the DFT code (127 atoms): 155 s on 8 vCPUs (AMD EPYC 9755).", "r²SCAN relaxations and searches for lower states under strain of the perfect supercell, in the DFT code, 5 runs (126 atoms): 282 to 510 s each on 8 vCPUs (AMD EPYC).", "r²SCAN relaxations and searches for lower states under strain, in the DFT code (127 atoms): 1,461 s on 8 vCPUs (AMD EPYC 9755).", "r²SCAN saddle search and search for lower states, in the DFT code (127 atoms): 810 s on 8 vCPUs (AMD EPYC 9755).", "r²SCAN saddle searches and searches for lower states under strain, in the DFT code (127 atoms): 1,062 s on 8 vCPUs (AMD EPYC 9755).", "HSE06 relaxation and search for lower states of the perfect supercell, in the DFT code (126 atoms): 28 s on one H200.", "HSE06 relaxation and search for lower states, in the DFT code (127 atoms): 25 s on one H100.", "HSE06 saddle search and search for lower states, in the DFT code (127 atoms): 28 s on one H100.", "PBEsol relaxation and search for lower states of the perfect supercell, in the DFT code (126 atoms): 83 s on 8 vCPUs (AMD EPYC).", "PBEsol relaxation and search for lower states, in the DFT code (127 atoms): 114 s on 8 vCPUs (AMD EPYC 9755).", "PBEsol saddle search and search for lower states, in the DFT code (127 atoms): 102 s on 8 vCPUs (AMD EPYC 9755)."]}